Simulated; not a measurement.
{"formula": "SrCaCu2Ga2", "space_group": "P-3m1", "property": "plasma frequency and Fermi velocity", "method": {"name": "r²SCAN", "program": "The DFT code and BoltzTraP2 26.3.1", "known_error": "In our tests on 28 metals, its plasma frequencies missed the measured ones by 13% in the median and were mostly too high, most of all in the magnets Fe and FeSn, at 1.7 and 2.6 times the measured."}, "notes": ["BoltzTraP2 interpolated the bands from 192 irreducible k-points. The sums over the Fermi surface are at 300 K, without spin–orbit coupling. The plasma frequency is Drude's, unscreened. All electrons are taken to have one mean free path λ, which isn't calculated. Correlations that make electrons heavier are left out."], "structure": {"cell": {"a": 4.325, "c": 8.146}, "sites": [["Sr", "1a", 0, 0, 0], ["Ca", "1b", 0, 0, 0.5], ["Cu", "2d", "1/3", "2/3", 0.2759], ["Ga", "2d", "1/3", "2/3", 0.7259]], "relaxed_in": "r²SCAN", "starting_structure": "a calculated one from the Alexandria database"}, "values": {"plasma_frequency_eV": 5.32, "rms_fermi_velocity_1e5_m_per_s": 6.06, "resistivity_times_mean_free_path_1e-16_ohm_m2": 11.5, "lowest_plasma_frequency_eV": 3.72, "highest_plasma_frequency_eV": 5.97, "resistivity_times_mean_free_path_along_best_axis_1e-16_ohm_m2": 9.29, "resistivity_times_mean_free_path_along_worst_axis_1e-16_ohm_m2": 22.1}, "ground_state": {"method": "r²SCAN", "program": "dft", "energy_above_hull_meV_per_atom": 62, "magnetic_order": "none"}, "notes_on_the_results": {"notes": ["The plasma frequency is 5.97 eV in the ab plane and 3.72 along c, with a root mean square of 5.32. On their own k-mesh, these sums have 0.65 states per eV and atom at the Fermi level.", "The resistivity times λ is 9.29 × 10⁻¹⁶ Ω m² in the ab plane and 22.1 along c, with a harmonic mean of 11.5."]}, "run_times": {"this_property": ["r²SCAN single point with band energies, 2 runs (6 atoms, 405 k-points): 18 s (bands at 84 k-points) and 19 s (bands at 192 k-points) on 4 vCPUs (AMD EPYC).", "r²SCAN single point with band energies (6 atoms, 405 k-points, bands at 320 k-points): 11 s on 16 vCPUs (AMD EPYC).", "BoltzTraP2, band interpolation and Boltzmann transport, 2 runs (6 atoms, 5 bands): 10 s (192 irreducible k-points) and 11 s (84 irreducible k-points) on 4 vCPUs (Intel Xeon).", "Together these used 6.8 vCPU-minutes."]}}